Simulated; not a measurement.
{"material": "amorphous SiO₂/largely crystalline HfO₂ with an oxide layer of 75% Sr and 25% Ge", "family": "dipole layers between amorphous silica and largely crystalline hafnia", "design": {"dopant": "Ge", "codopant": "Sr", "share": 75}, "added_cations_1e14_per_cm2": {"Ge": 1.81, "Sr": 5.44}, "method": "Learned potentials made this structure. NEP89 quenched the two films, and PET-MAD relaxed them, and then, with every mass set to 25 u, melted the middle of the stack at 5000 K, held it at 3200 K for 4.5 ps, cooled it to 1400 K in 9 ps and then to 100 K, and relaxed it. r²SCAN at 500 eV (PAW, Γ point, dipole correction) then relaxed it for up to 12 steps, towards 0.12 eV/Å. Atoms tagged 0 stayed where the potentials put them, and those tagged 2 moved as one body. The undoped stacks' and crystalline oxides' values were calculated beforehand in the DFT code, with the same PAW files. A threshold shift is the vacuum step of a blank, which is the same stack with a layer of HfO₂, less this stack's.", "check_against_measurements": "This method missed its check: for six elements, differences between mean shifts were 0.32 V off, where 0.25 was allowed and predicting no change gives 0.44. That supports a large change's direction, and not its size. The other quantities are unchecked. No measured shift was compared for Ge. Measured with Sr alone, in other stacks: the most negative of five caps of unknown dose (Kirsch et al., Applied Physics Letters, 2008), whose shifts were 0.25 to 0.6 V in size (Sivasubramani et al., VLSI Symposium 2007).", "limits": "There is no silicon channel, gate metal or fixed charge, and the layer was put at the interface by hand. The potentials have no explicit long-range electrostatics. PET-MAD's energies favour large dipoles more than r²SCAN's do, so it probably exaggerates differences between layers. The slab's free faces can set its gap. The melt's height is fixed by an assumed volume for each oxide, which the added thickness mostly repeats.", "note": "This is one small glass. Its step scatters from glass to glass by 0.6 to 1.2 V, depending on the layer, so only the mean of many is a prediction. A state's shares are as the DFT code divides it among the atoms, and another division would give other shares.", "zero_of_the_shifts": "The blank only adds HfO₂ to HfO₂, which should shift nothing, yet its vacuum step lies 0.26 ± 0.05 V from that of the stack with no layer, for an unknown cause. So the zero of these shifts is unsure by about that much, and those from the blank were mostly more negative than the measured ones.", "threshold_shift_of_all_cells_V": {"mean": -0.923, "standard_error": 0.083, "cells": 128, "mean_from_the_stack_with_no_layer": -0.659}, "r2SCAN": {"vacuum_step_hafnia_less_silica_eV": -0.622, "slab_gap_eV": 4.404, "highest_filled_state_shares": {"Si": 0.0, "O": 0.94, "Hf": 0.04, "Sr": 0.02, "Ge": 0.0}, "lowest_empty_state_shares": {"Si": 0.06, "O": 0.63, "Hf": 0.16, "Sr": 0.08, "Ge": 0.07}, "threshold_shift_V": -1.291, "largest_force_left_eV_per_angstrom": 0.053, "dopants": {"Ge": {"effective_coordination_number": 3.91, "oxygen_bond_angstrom": 1.767, "share_of_its_oxygens_on_Si": 0.12, "share_of_its_oxygens_on_Hf": 0.62}, "Sr": {"effective_coordination_number": 5.34, "oxygen_bond_angstrom": 2.547, "share_of_its_oxygens_on_Si": 0.43, "share_of_its_oxygens_on_Hf": 0.48}}, "Si_O_Si_bridges": 45, "oxygens_on_one_Si": 6, "O_O_bonds": 0}, "structure_from_the_learned_potentials": {"cell_angstrom": [10.5, 10.5, 29.0], "elements": "Si Si O O O O Si Si O Si Si Si O O Si O O O O O Si Si Si O Si Si O O Si Si O Si O O O O O Si Si O O O O O O O O O O O Si O Si O O O Si O O O Si O O O O O O O O Si Si O O O O O O O O Hf Hf O Hf Hf O O Hf O O Hf Hf O O O Hf O O O O O O O Hf O O Hf Hf Hf Hf O O Hf Hf O O O Hf Hf O O O O O O Hf O O Hf Hf O O O O Hf O O Hf O O O Hf O Hf O O O O Sr Sr O O O Sr O O Sr O O Ge Sr Sr Ge", "tags": "010100010111011111010101011000001110111100011011101101011010000110011010122222112222222112211212121211111112222112212221112122121212211111221111111111111111111111", "positions_angstrom": [[0.085, 1.847, 6.234], [0.952, 7.984, 9.148], [5.733, 1.923, 8.896], [10.483, 2.438, 12.36], [9.48, 2.924, 5.602], [9.494, 8.159, 6.173], [8.336, 3.964, 6.229], [0.197, 0.926, 12.999], [6.788, 7.422, 5.944], [3.077, 3.497, 11.076], [6.862, 1.952, 10.073], [3.154, 0.546, 12.092], [6.843, 3.628, 5.655], [10.04, 4.91, 14.661], [4.394, 8.448, 11.222], [3.822, 4.37, 12.222], [3.796, 7.117, 12.011], [10.009, 10.313, 12.025], [8.656, 5.58, 6.125], [5.932, 5.798, 11.554], [0.212, 9.227, 6.525], [0.065, 3.788, 11.431], [4.4, 2.756, 8.501], [7.85, 4.577, 12.832], [8.275, 7.118, 6.605], [8.858, 6.992, 9.657], [1.017, 8.604, 10.628], [4.267, 8.167, 5.162], [3.259, 9.254, 5.912], [3.869, 7.798, 8.281], [1.657, 8.867, 5.801], [5.261, 3.991, 5.916], [6.939, 0.167, 13.85], [8.141, 5.7, 10.301], [1.616, 4.122, 11.144], [4.216, 2.88, 5.29], [3.343, 9.701, 11.223], [5.976, 0.094, 12.563], [4.647, 5.767, 12.515], [3.731, 3.666, 9.64], [1.594, 2.156, 5.684], [10.28, 0.24, 6.038], [2.362, 7.375, 8.708], [4.699, 8.05, 9.677], [1.851, 0.58, 13.054], [8.092, 7.309, 8.226], [8.304, 1.635, 9.396], [3.064, 1.895, 11.232], [6.832, 3.441, 10.715], [3.715, 9.208, 7.483], [7.236, 4.865, 11.346], [9.008, 8.112, 10.864], [5.203, 6.975, 5.841], [5.159, 1.546, 15.568], [8.313, 3.641, 7.81], [5.689, 9.022, 12.083], [10.314, 8.717, 11.731], [0.012, 2.103, 7.835], [10.396, 6.743, 9.155], [4.516, 6.73, 7.281], [3.172, 1.799, 5.961], [5.078, 5.465, 5.216], [3.427, 1.845, 7.572], [10.158, 5.186, 12.187], [9.893, 3.553, 9.987], [3.462, 0.288, 5.405], [4.916, 3.97, 7.528], [4.489, 0.664, 13.007], [6.51, 0.9, 11.261], [9.313, 2.744, 8.703], [9.07, 5.493, 13.516], [0.502, 9.185, 8.143], [8.804, 7.805, 18.086], [4.29, 4.248, 22.025], [1.814, 2.493, 23.783], [4.623, 5.998, 23.837], [9.873, 2.49, 23.837], [1.814, 5.995, 23.784], [3.417, 0.692, 18.245], [7.375, 5.985, 18.116], [3.18, 9.494, 22.31], [7.063, 9.496, 23.781], [5.768, 7.744, 23.411], [0.516, 4.24, 23.412], [4.29, 0.746, 22.026], [1.762, 7.745, 21.824], [0.515, 7.741, 23.411], [1.772, 9.128, 16.572], [6.266, 4.111, 18.15], [0.519, 0.741, 23.413], [8.431, 9.494, 22.31], [7.627, 2.205, 16.255], [3.462, 6.043, 20.101], [9.543, 0.742, 22.025], [2.158, 2.457, 18.451], [7.013, 7.741, 21.824], [1.015, 4.562, 18.575], [1.814, 9.493, 23.783], [8.753, 0.73, 18.281], [7.064, 5.996, 23.784], [8.647, 2.495, 20.185], [8.603, 9.456, 20.156], [4.923, 4.189, 19.746], [4.187, 8.757, 15.227], [3.474, 2.512, 20.178], [9.904, 7.828, 19.762], [9.944, 4.126, 19.778], [3.179, 5.997, 22.31], [5.765, 0.744, 23.412], [4.622, 9.494, 23.837], [7.06, 2.493, 23.782], [2.038, 9.504, 18.684], [7.378, 9.531, 18.402], [9.873, 5.992, 23.835], [1.763, 4.244, 21.827], [3.603, 7.881, 18.083], [8.43, 2.491, 22.311], [8.43, 5.992, 22.31], [4.62, 2.497, 23.838], [5.913, 9.51, 19.933], [0.571, 9.505, 20.077], [6.263, 7.808, 18.132], [9.54, 4.24, 22.026], [0.944, 0.678, 18.266], [3.18, 2.496, 22.31], [7.012, 0.743, 21.826], [8.81, 4.109, 18.14], [5.765, 4.245, 23.413], [7.414, 2.402, 18.44], [7.01, 4.245, 21.827], [5.995, 5.975, 19.783], [1.763, 0.746, 21.825], [9.541, 7.743, 22.023], [4.955, 7.745, 19.726], [6.185, 0.732, 18.153], [0.635, 2.484, 19.898], [4.808, 0.744, 19.726], [3.638, 4.206, 18.155], [4.291, 7.746, 22.023], [9.873, 9.491, 23.836], [10.054, 0.753, 19.782], [9.066, 5.984, 20.164], [2.414, 5.908, 18.325], [3.43, 9.443, 20.194], [0.354, 8.073, 13.104], [1.9, 2.625, 16.529], [4.819, 5.812, 14.082], [9.76, 8.947, 15.234], [1.626, 6.066, 13.675], [10.25, 0.816, 14.522], [2.52, 6.352, 16.226], [1.11, 7.437, 18.766], [10.016, 2.925, 15.972], [8.519, 6.949, 13.86], [6.908, 5.883, 16.3], [6.373, 7.677, 14.8], [5.947, 2.439, 19.948], [7.397, 9.762, 16.24], [3.131, 8.005, 16.31], [5.319, 4.054, 15.878], [2.966, 0.673, 15.527], [6.717, 0.807, 15.613]]}, "structure_after_r2SCAN": {"cell_angstrom": [10.5, 10.5, 29.0], "elements": "Si Si O O O O Si Si O Si Si Si O O Si O O O O O Si Si Si O Si Si O O Si Si O Si O O O O O Si Si O O O O O O O O O O O Si O Si O O O Si O O O Si O O O O O O O O Si Si O O O O O O O O Hf Hf O Hf Hf O O Hf O O Hf Hf O O O Hf O O O O O O O Hf O O Hf Hf Hf Hf O O Hf Hf O O O Hf Hf O O O O O O Hf O O Hf Hf O O O O Hf O O Hf O O O Hf O Hf O O O O Sr Sr O O O Sr O O Sr O O Ge Sr Sr Ge", "tags": "010100010111011111010101011000001110111100011011101101011010000110011010122222112222222112211212121211111112222112212221112122121212211111221111111111111111111111", "positions_angstrom": [[0.085, 1.847, 6.234], [0.929, 7.949, 9.122], [5.733, 1.923, 8.896], [10.38, 2.394, 12.352], [9.48, 2.924, 5.602], [9.494, 8.159, 6.173], [8.336, 3.964, 6.229], [0.117, 0.839, 12.888], [6.788, 7.422, 5.944], [3.029, 3.375, 11.023], [6.884, 1.864, 10.036], [3.072, 0.438, 11.901], [6.843, 3.628, 5.655], [9.974, 4.93, 14.598], [4.331, 8.308, 11.173], [3.855, 4.144, 12.184], [3.707, 6.944, 11.878], [9.914, 10.284, 11.872], [8.656, 5.58, 6.125], [5.853, 5.663, 11.426], [0.212, 9.227, 6.525], [0.02, 3.744, 11.436], [4.4, 2.756, 8.501], [7.77, 4.572, 12.816], [8.275, 7.118, 6.605], [8.839, 6.924, 9.634], [0.96, 8.54, 10.607], [4.267, 8.167, 5.162], [3.259, 9.254, 5.912], [3.869, 7.798, 8.281], [1.657, 8.867, 5.801], [5.261, 3.991, 5.916], [6.87, 0.143, 13.667], [8.108, 5.62, 10.247], [1.596, 4.05, 11.235], [4.216, 2.88, 5.29], [3.266, 9.546, 11.116], [5.902, -0.019, 12.409], [4.585, 5.611, 12.406], [3.676, 3.673, 9.602], [1.594, 2.156, 5.684], [10.28, 0.24, 6.038], [2.362, 7.375, 8.708], [4.736, 7.977, 9.642], [1.771, 0.506, 12.86], [8.092, 7.309, 8.226], [8.326, 1.595, 9.347], [2.96, 1.762, 10.993], [6.888, 3.31, 10.759], [3.715, 9.208, 7.483], [7.205, 4.792, 11.3], [8.95, 8.041, 10.827], [5.203, 6.975, 5.841], [4.964, 1.361, 15.352], [8.313, 3.641, 7.81], [5.599, 8.885, 12.047], [10.237, 8.681, 11.673], [0.012, 2.103, 7.835], [10.381, 6.695, 9.117], [4.516, 6.73, 7.281], [3.172, 1.799, 5.961], [5.078, 5.465, 5.216], [3.427, 1.845, 7.572], [10.073, 5.153, 12.126], [9.913, 3.539, 9.967], [3.462, 0.288, 5.405], [4.916, 3.97, 7.528], [4.422, 0.609, 12.776], [6.501, 0.703, 11.091], [9.313, 2.744, 8.703], [8.993, 5.496, 13.467], [0.502, 9.185, 8.143], [8.67, 7.647, 17.738], [4.055, 4.008, 21.677], [1.578, 2.253, 23.434], [4.387, 5.758, 23.488], [9.637, 2.251, 23.489], [1.578, 5.755, 23.435], [3.227, 0.464, 17.908], [7.242, 5.728, 17.861], [2.944, 9.255, 21.961], [6.827, 9.256, 23.433], [5.532, 7.504, 23.063], [0.281, 4.0, 23.064], [4.055, 0.506, 21.678], [1.527, 7.506, 21.476], [0.28, 7.501, 23.063], [1.616, 8.899, 16.265], [6.107, 3.905, 17.877], [0.283, 0.501, 23.064], [8.195, 9.254, 21.961], [7.446, 2.038, 16.002], [3.255, 5.809, 19.759], [9.307, 0.502, 21.676], [1.962, 2.229, 18.132], [6.777, 7.501, 21.476], [0.842, 4.344, 18.287], [1.578, 9.253, 23.434], [8.564, 0.492, 17.969], [6.829, 5.756, 23.436], [8.46, 2.262, 19.863], [8.411, 9.214, 19.834], [4.722, 3.968, 19.432], [4.035, 8.585, 14.923], [3.264, 2.286, 19.837], [9.73, 7.597, 19.428], [9.773, 3.892, 19.472], [2.944, 5.757, 21.962], [5.53, 0.504, 23.064], [4.386, 9.254, 23.488], [6.825, 2.253, 23.433], [1.849, 9.26, 18.367], [7.184, 9.299, 18.111], [9.638, 5.752, 23.486], [1.527, 4.004, 21.478], [3.449, 7.657, 17.768], [8.194, 2.251, 21.962], [8.195, 5.752, 21.961], [4.384, 2.258, 23.49], [5.711, 9.28, 19.606], [0.38, 9.264, 19.751], [6.113, 7.545, 17.831], [9.305, 4.0, 21.678], [0.758, 0.431, 17.943], [2.944, 2.256, 21.961], [6.777, 0.503, 21.477], [8.655, 3.856, 17.836], [5.53, 4.005, 23.065], [7.229, 2.182, 18.154], [6.775, 4.006, 21.478], [5.799, 5.742, 19.501], [1.527, 0.506, 21.476], [9.306, 7.503, 21.674], [4.777, 7.502, 19.422], [5.997, 0.514, 17.844], [0.436, 2.242, 19.557], [4.607, 0.516, 19.395], [3.476, 3.987, 17.812], [4.056, 7.506, 21.675], [9.637, 9.252, 23.488], [9.866, 0.511, 19.457], [8.83, 5.756, 19.787], [2.236, 5.668, 17.971], [3.232, 9.213, 19.861], [0.282, 8.076, 13.054], [1.708, 2.443, 16.227], [4.745, 5.71, 13.965], [9.655, 8.816, 15.186], [1.549, 6.039, 13.499], [10.207, 0.663, 14.408], [2.383, 6.158, 15.902], [0.935, 7.2, 18.436], [9.836, 2.813, 15.694], [8.446, 6.96, 13.75], [6.883, 5.611, 16.026], [6.282, 7.516, 14.714], [5.739, 2.211, 19.637], [7.193, 9.573, 15.986], [3.0, 7.81, 16.008], [5.206, 3.843, 15.597], [2.783, 0.482, 15.288], [6.526, 0.638, 15.412]]}, "run_times": ["melt and quench of 2 cells with the learned potential PET-MAD, 64 runs (162 atoms): 2,434 to 6,188 s each on 4 vCPUs (AMD EPYC, Intel Xeon).", "r²SCAN relaxation, 128 runs (162 atoms): 106 to 1,242 s each on 16 vCPUs (AMD EPYC, Intel Xeon).", "HSE06 single point, 4 runs (162 atoms): 413 to 866 s each on 16 vCPUs (AMD EPYC, Intel Xeon)."]}